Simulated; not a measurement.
{"formula": "LaSi2", "space_group": "I4_1/amd", "property": "relaxed structure and ground state", "method": {"name": "AM05", "program": "VASP 6.6.1", "in_general": "The crystal is relaxed with density functional theory in VASP, a plane-wave PAW code, using AM05, a GGA functional, with spin. DFT starts from a learned potential's guess (PET-MAD or PET-OMat) where that lies near the starting structure, and from the starting structure too where the guess goes far. A few collinear magnetic orders are tried wherever a moment survives, and the relaxation keeps the starting symmetry unless such an order lowers it. All this is at 0 K, for perfectly ordered crystals, without zero-point energy, spin–orbit coupling, a Hubbard U or long-range dispersion forces. VASP gives the energies, forces and stresses, and our own optimiser moves the atoms and the cell, with the stress corrected for the finite cutoff."}, "structure": {"origin_choice": 2, "cell": {"a": 4.266, "c": 13.798}, "sites": [["La", "4a", 0, 0.75, 0.125], ["Si", "8e", 0, 0.25, 0.29]], "relaxed_in": "AM05", "starting_structure": "a calculated one from the Materials Project", "before_relaxation": {"space_group": "I4_1/amd", "origin_choice": 2, "cell": {"a": 4.388, "c": 13.61}, "sites": [["La", "4a", 0, 0.75, 0.125], ["Si", "8e", 0, 0.25, 0.2892]]}}, "values": {"volume_Å3_per_atom": 20.93, "density_g_per_cm3": 5.16, "formation_energy_eV_per_atom": -0.739, "band_gap_eV": 0.0, "magnetic_order": "none"}, "notes_on_the_results": {"notes": ["Relaxed LaSi₂: space group I4_1/amd, 6 atoms in the primitive cell, 20.93 Å³ per atom, 5.16 g/cm³", "Neighbours: La has 12 Si (4 at 3.12 and 8 at 3.24 Å). Si has 3 Si (1 at 2.35 and 2 at 2.40 Å) and 6 La (2 at 3.12 and 4 at 3.24 Å).", "Formation energy: −0.739 eV per atom, from double hcp La (space group P6_3/mmc) and Si (space group Fd-3m).", "Magnetism: no moments. No lower state came from starting with parallel spins.", "Band gap (AM05): none, so it is a metal. The density of states at the Fermi level, averaged over about 0.1 eV, is 0.52 per eV per atom."]}, "run_times": {"this_calculation": ["VASP, AM05 single point, 4 runs (6 atoms): from 12 s (243 k-points, light settings) to 25 s (243 k-points, spin-polarised, light settings) on 16 vCPUs, summing to 77 s.", "The learned potential PET-OMat, finite-difference Hessian to precondition DFT's relaxation, 2 runs (6 atoms): 7 to 9 s each on 4 vCPUs (AMD EPYC).", "VASP, AM05 relaxation, 2 runs (6 atoms, 4 steps): 76 s (147 k-points) and 81 s (400 k-points) on 16 vCPUs (AMD EPYC).", "VASP, AM05 single point with band energies (6 atoms, 400 k-points, bands at 111 k-points): 45 s on 16 vCPUs (Intel Xeon).", "Together these used 75 vCPU-minutes."]}}